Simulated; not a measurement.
{"material": "amorphous Ta₀.₉Y₀.₁O₂.₄ on monolayer WS₂", "family": "amorphous insulators on monolayer channels", "design": {"channel": "WS2", "host": "Ta", "guest": "Y", "share": 0.1, "nitrogen": 0}, "what": "one periodic stack of amorphous Ta₀.₉Y₀.₁O₂.₄ and monolayer WS₂, with two interfaces", "formula": "Ta29W12Y3H8O81S24", "method": "A stack is periodic, with one perfect trigonal prismatic sheet of 12 formula units between the two faces of a film of the insulator. The film was melted and quenched alone by the learned potential PET-MAD, with every mass set to 25 u, and four hydrogens on each face, which extra anions balance (two H₂O in an oxide). Restraints kept it within 21 Å, the anions apart, and each hydrogen on an anion near its face. That potential, with D3's dispersion, laid the sheet on the film and set the stack's height. Then r²SCAN+rVV10 relaxed its atoms for up to about eight steps at Γ, and r²SCAN at one other k-point lined up the sheet and the film's middle by the potentials at their atoms. The insulator's edges are medians over 6 cells of the glass alone, which PET-MAD quenched and r²SCAN relaxed. They are from PBE0 with 1/ε∞ of exact exchange, in one snapshot of PET-MAD's zero-point and 300 K vibrations. The sheet is cut from the 2H crystal, as r²SCAN+rVV10 relaxes that. Its edges are the free sheet's in HSE06, each moved as spin–orbit coupling moves r²SCAN's. The code is our DFT code, but for the crystal, the spin–orbit shifts and the glass's ε∞, which are VASP's.", "check_against_measurements": {"summary": "This method failed its check, against 20 barriers for holes by photoemission on MoS₂ and WS₂ of one or more layers. A change of insulator was 1.31 eV off (root mean square), where 0.5 was allowed and predicting no change gives 1.28. The values were 1.0 eV off, and the worst, one each of TiO₂ and ZnO, 2.5 eV. Three changes of channel on silica were 0.95 eV off, against 0.57. Six conduction edges by internal photoemission were from 0.4 eV too low to 1.4 eV too high. These figures are from before hydrogen was tethered to the anions in the melt. The channel's gap, which the barrier for electrons subtracts, is unchecked, as are the density, the permittivity and the bonds.", "properties": {}}, "caveats": ["The barriers rest on the dipoles of the film's faces, which the potential and the assumed amount of hydrogen set, and the standard errors leave that out. The potential feels no long-range field, and nothing keeps a film unpolarised. So a stack's barriers are for the film's middle, between faces whose own can differ by 2 eV. An insulator that is grown on a sheet may meet it quite differently, and its screening of the sheet's gap isn't included.", "A stack has a gap if r²SCAN gives it over 0.3 eV at its one k-point. The others are averaged in, and the mean is unsound if they are the majority.", "By our own rule, a cell is partly crystallised if its cations' strongest Bragg peak is over half a perfect crystal's. Glassy ones have 0.15 to 0.4 of it, and some lie between.", "The hybrid's gaps of these glasses can miss those of real films by about 2 eV either way. Silica's is 9.9 eV against a measured 8.9 (Afanas'ev and Stesmans, 2000).", "The quick quench leaves defects in some films, such as molecules of water, or silicon with under four anions."], "this_stack": {"electron_barrier_ev": 0.193, "hole_barrier_ev": 3.286, "r2scan_gap_at_one_k_point_ev": 1.602}, "mean_of_all_stacks": {"electron_barrier_ev": 0.688, "hole_barrier_ev": 2.789, "percent_with_a_gap": 100.0}, "partly_crystallised": false, "strongest_bragg_peak_of_the_cations": 0.281, "closest_pair_across_without_hydrogen": {"atoms": "S–O", "angstrom": 3.03}, "hydrogens_on_no_anion": 0, "oxygens_with_two_or_more_hydrogens": 2, "quench_ps": 13.8, "structure_from_learned_potential": {"lattice_angstrom": [[10.97, 0.0, 0.0], [-5.485, 9.5, 0.0], [0.0, 0.0, 26.476]], "sites_fractional": [["W", 0.1526, 0.6531, 0.0458], ["S", 0.8188, 0.3198, 0.9865], ["S", 0.8194, 0.3201, 0.104], ["W", 0.3181, 0.9859, 0.0454], ["S", 0.9861, 0.6532, 0.9871], ["S", 0.9858, 0.653, 0.1047], ["W", 0.1515, 0.1528, 0.0459], ["S", 0.8178, 0.8198, 0.988], ["S", 0.8184, 0.8192, 0.105], ["W", 0.3184, 0.4865, 0.046], ["S", 0.985, 0.1525, 0.9868], ["S", 0.9856, 0.1538, 0.1051], ["W", 0.4855, 0.8199, 0.046], ["S", 0.1523, 0.4865, 0.9869], ["S", 0.152, 0.4868, 0.1049], ["W", 0.4844, 0.3187, 0.0454], ["S", 0.151, 0.9859, 0.9867], ["S", 0.1523, 0.9867, 0.105], ["W", 0.651, 0.6526, 0.0461], ["S", 0.3183, 0.32, 0.9868], ["S", 0.3191, 0.3201, 0.1048], ["W", 0.8185, 0.9873, 0.0462], ["S", 0.4851, 0.6528, 0.9869], ["S", 0.4852, 0.653, 0.1051], ["W", 0.6517, 0.1526, 0.0456], ["S", 0.3188, 0.8191, 0.9866], ["S", 0.3186, 0.8203, 0.1048], ["W", 0.8195, 0.4865, 0.0456], ["S", 0.4854, 0.1529, 0.9863], ["S", 0.4841, 0.1523, 0.1039], ["W", 0.9859, 0.8198, 0.0462], ["S", 0.6523, 0.4869, 0.9868], ["S", 0.6515, 0.4849, 0.1038], ["W", 0.9859, 0.3196, 0.0456], ["S", 0.6521, 0.9863, 0.9868], ["S", 0.6516, 0.9875, 0.1051], ["O", 0.3255, 0.5757, 0.7678], ["O", 0.1152, 0.9306, 0.6843], ["O", 0.9172, 0.001, 0.8526], ["O", 0.4878, 0.8597, 0.744], ["O", 0.7029, 0.7937, 0.3743], ["O", 0.6437, 0.2704, 0.1958], ["Ta", 0.5387, 0.2673, 0.3658], ["Ta", 0.2688, 0.4325, 0.5118], ["O", 0.506, 0.1455, 0.7516], ["O", 0.8132, 0.5792, 0.2055], ["Ta", 0.329, 0.7025, 0.7094], ["O", 0.5498, 0.6277, 0.6939], ["O", 0.2988, 0.5241, 0.5741], ["O", 0.6477, 0.4135, 0.5014], ["O", 0.1055, 0.3496, 0.4526], ["Ta", 0.7994, 0.4021, 0.6408], ["O", 0.7529, 0.26, 0.794], ["O", 0.3208, 0.2236, 0.7053], ["O", 0.5951, 0.2065, 0.4275], ["O", 0.1022, 0.8296, 0.8008], ["Ta", 0.3321, 0.8706, 0.5994], ["O", 0.1221, 0.2324, 0.6459], ["Y", 0.5703, 0.6474, 0.7766], ["O", 0.8093, 0.3976, 0.2808], ["O", 0.2143, 0.517, 0.6741], ["O", 0.6548, 0.3012, 0.5952], ["O", 0.4461, 0.1437, 0.5253], ["O", 0.5542, 0.3248, 0.2967], ["O", 0.62, 0.6423, 0.454], ["Ta", 0.8961, 0.3728, 0.7509], ["O", 0.5875, 0.0661, 0.248], ["O", 0.3401, 0.5581, 0.4543], ["O", 0.9306, 0.5354, 0.7056], ["O", 0.3728, 0.7954, 0.2872], ["Ta", 0.5049, 0.3152, 0.5583], ["Ta", 0.4235, 0.9847, 0.2803], ["Ta", 0.9069, 0.5315, 0.3282], ["O", 0.5478, 0.9918, 0.84], ["Ta", 0.8782, 0.8011, 0.3503], ["O", 0.2949, 0.0057, 0.2406], ["O", 0.1353, 0.7517, 0.6173], ["O", 0.0685, 0.1063, 0.492], ["O", 0.002, 0.285, 0.7466], ["O", 0.7701, 0.2719, 0.6938], ["O", 0.5834, 0.5066, 0.5931], ["O", 0.4793, 0.5357, 0.3068], ["O", 0.0706, 0.8338, 0.5096], ["O", 0.0761, 0.5996, 0.2859], ["O", 0.0302, 0.5065, 0.8016], ["O", 0.772, 0.0331, 0.7731], ["Ta", 0.7359, 0.8298, 0.449], ["Ta", 0.1812, 0.4794, 0.8184], ["O", 0.3225, 0.5651, 0.2274], ["O", 0.0871, 0.3117, 0.5454], ["O", 0.9236, 0.8468, 0.4267], ["O", 0.335, 0.0282, 0.627], ["O", 0.2509, 0.9273, 0.4304], ["Ta", 0.2144, 0.1073, 0.6481], ["O", 0.3471, 0.25, 0.6017], ["O", 0.8491, 0.3048, 0.484], ["O", 0.8108, 0.6362, 0.3074], ["Ta", 0.008, 0.9511, 0.5317], ["O", 0.8376, 0.0855, 0.5503], ["O", 0.5994, 0.8689, 0.4908], ["Ta", 0.9542, 0.8565, 0.8235], ["O", 0.3002, 0.611, 0.3627], ["O", 0.188, 0.7416, 0.7163], ["Y", 0.4823, 0.5629, 0.388], ["Ta", 0.2413, 0.592, 0.2886], ["O", 0.7887, 0.7299, 0.7949], ["Ta", 0.6761, 0.6363, 0.6456], ["Ta", 0.6026, 0.0456, 0.7784], ["O", 0.9014, 0.5846, 0.4554], ["O", 0.3188, 0.8396, 0.5312], ["O", 0.1098, 0.286, 0.8333], ["O", 0.5524, 0.9698, 0.5828], ["Ta", 0.6675, 0.4138, 0.2362], ["Y", 0.4429, 0.9971, 0.4752], ["O", 0.8122, 0.8429, 0.5194], ["O", 0.3812, 0.3589, 0.5106], ["O", 0.5145, 0.4245, 0.7809], ["O", 0.1585, 0.66, 0.4503], ["Ta", 0.367, 0.429, 0.2551], ["O", 0.9488, 0.7813, 0.8883], ["O", 0.2537, 0.2233, 0.2535], ["O", 0.4408, 0.0719, 0.3438], ["O", 0.8485, 0.7433, 0.6847], ["Ta", 0.6703, 0.9125, 0.5594], ["O", 0.7372, 0.4289, 0.379], ["Ta", 0.5027, 0.3062, 0.7306], ["O", 0.9978, 0.4595, 0.3756], ["Ta", 0.9637, 0.1227, 0.7956], ["O", 0.831, 0.051, 0.4443], ["O", 0.0346, 0.0201, 0.7687], ["O", 0.5121, 0.4379, 0.2131], ["O", 0.962, 0.392, 0.6171], ["O", 0.015, 0.7303, 0.3673], ["O", 0.1976, 0.4058, 0.2994], ["O", 0.2674, 0.5717, 0.8737], ["Ta", 0.0157, 0.7282, 0.6736], ["Ta", 0.9373, 0.1925, 0.49], ["Ta", 0.1624, 0.522, 0.4145], ["O", 0.9729, 0.9505, 0.3141], ["O", 0.8597, 0.5935, 0.6213], ["O", 0.6831, 0.7946, 0.6085], ["Ta", 0.7591, 0.3983, 0.4552], ["O", 0.6415, 0.428, 0.6836], ["Ta", 0.136, 0.3943, 0.6199], ["O", 0.3934, 0.7747, 0.6443], ["O", 0.5349, 0.7377, 0.851], ["O", 0.4364, 0.3419, 0.3904], ["Ta", 0.0718, 0.7792, 0.44], ["O", 0.0625, 0.0011, 0.5966], ["H", 0.8699, 0.6696, 0.2211], ["H", 0.6248, 0.1762, 0.2145], ["H", 0.276, 0.0854, 0.2407], ["H", 0.1655, 0.178, 0.2717], ["H", 0.4376, 0.6803, 0.8648], ["H", 0.8991, 0.793, 0.9164], ["H", 0.1708, 0.8743, 0.7745], ["H", 0.5516, 0.8349, 0.8522]]}, "structure_after_r2scan": {"lattice_angstrom": [[10.97, 0.0, 0.0], [-5.485, 9.5, 0.0], [0.0, 0.0, 26.476]], "sites_fractional": [["W", 0.1287, 0.6089, 0.0357], ["S", 0.7952, 0.2755, 0.9762], ["S", 0.7957, 0.2756, 0.0947], ["W", 0.2957, 0.9424, 0.0359], ["S", 0.962, 0.6081, 0.9764], ["S", 0.9619, 0.6087, 0.095], ["W", 0.1284, 0.1093, 0.036], ["S", 0.7958, 0.7759, 0.9761], ["S", 0.7952, 0.7757, 0.0946], ["W", 0.2951, 0.4423, 0.0358], ["S", 0.9625, 0.1096, 0.9764], ["S", 0.9612, 0.1087, 0.0951], ["W", 0.4618, 0.7756, 0.0355], ["S", 0.128, 0.4417, 0.9767], ["S", 0.1285, 0.4422, 0.0951], ["W", 0.4616, 0.2753, 0.0357], ["S", 0.1302, 0.944, 0.977], ["S", 0.1285, 0.9421, 0.0952], ["W", 0.6284, 0.6089, 0.0353], ["S", 0.2948, 0.2755, 0.9765], ["S", 0.2952, 0.2758, 0.0952], ["W", 0.7954, 0.9427, 0.0354], ["S", 0.4613, 0.6084, 0.9763], ["S", 0.4623, 0.6092, 0.0949], ["W", 0.6285, 0.1091, 0.0356], ["S", 0.295, 0.776, 0.9764], ["S", 0.2955, 0.7754, 0.0951], ["W", 0.7951, 0.4421, 0.0357], ["S", 0.4617, 0.1089, 0.9764], ["S", 0.4619, 0.1089, 0.0951], ["W", 0.9625, 0.7756, 0.0357], ["S", 0.6282, 0.4417, 0.9762], ["S", 0.6281, 0.4427, 0.0944], ["W", 0.9618, 0.2755, 0.0357], ["S", 0.6286, 0.9426, 0.9762], ["S", 0.6286, 0.9423, 0.0948], ["O", 0.3208, 0.579, 0.7715], ["O", 0.1304, 0.9608, 0.6866], ["O", 0.9152, 0.9991, 0.8533], ["O", 0.5074, 0.8674, 0.7487], ["O", 0.7245, 0.8226, 0.3774], ["O", 0.6493, 0.2761, 0.1919], ["Ta", 0.5509, 0.2729, 0.3683], ["Ta", 0.2816, 0.4492, 0.5115], ["O", 0.496, 0.1347, 0.7489], ["O", 0.7699, 0.5782, 0.2039], ["Ta", 0.3523, 0.714, 0.7112], ["O", 0.5551, 0.6427, 0.7006], ["O", 0.3072, 0.5458, 0.5723], ["O", 0.6691, 0.438, 0.505], ["O", 0.1145, 0.3632, 0.4528], ["Ta", 0.8182, 0.4291, 0.6462], ["O", 0.7344, 0.2846, 0.7924], ["O", 0.3431, 0.2518, 0.7058], ["O", 0.6101, 0.2225, 0.4326], ["O", 0.06, 0.8078, 0.7719], ["Ta", 0.3385, 0.8881, 0.6056], ["O", 0.1307, 0.2497, 0.6471], ["Y", 0.5516, 0.6347, 0.7848], ["O", 0.8064, 0.4275, 0.2807], ["O", 0.2407, 0.533, 0.6735], ["O", 0.6742, 0.3296, 0.5999], ["O", 0.4678, 0.1711, 0.5298], ["O", 0.5476, 0.29, 0.2966], ["O", 0.6326, 0.6539, 0.453], ["Ta", 0.8977, 0.3924, 0.7569], ["O", 0.5868, 0.0653, 0.2479], ["O", 0.351, 0.5676, 0.4523], ["O", 0.9415, 0.5535, 0.7123], ["O", 0.3674, 0.812, 0.2903], ["Ta", 0.5257, 0.3429, 0.562], ["Ta", 0.4268, 0.0035, 0.2872], ["Ta", 0.9127, 0.5563, 0.3274], ["O", 0.5472, 0.0081, 0.8426], ["Ta", 0.9045, 0.8372, 0.3548], ["O", 0.2862, 0.0218, 0.2599], ["O", 0.1469, 0.7748, 0.6275], ["O", 0.0778, 0.1176, 0.4925], ["O", 0.0181, 0.317, 0.7577], ["O", 0.7946, 0.2911, 0.695], ["O", 0.6017, 0.5309, 0.5997], ["O", 0.4806, 0.5207, 0.3073], ["O", 0.0725, 0.8394, 0.513], ["O", 0.0774, 0.6136, 0.2848], ["O", 0.0226, 0.5216, 0.8102], ["O", 0.7878, 0.0723, 0.7798], ["Ta", 0.7458, 0.8429, 0.4523], ["Ta", 0.1733, 0.4895, 0.8221], ["O", 0.3284, 0.5734, 0.2321], ["O", 0.1016, 0.3242, 0.5464], ["O", 0.9366, 0.8638, 0.4319], ["O", 0.3513, 0.052, 0.6309], ["O", 0.2647, 0.9431, 0.438], ["Ta", 0.23, 0.1351, 0.6495], ["O", 0.3616, 0.2744, 0.6026], ["O", 0.8622, 0.3209, 0.4874], ["O", 0.8305, 0.6738, 0.3116], ["Ta", 0.0158, 0.9633, 0.5334], ["O", 0.85, 0.0978, 0.5522], ["O", 0.6081, 0.8778, 0.4945], ["Ta", 0.9487, 0.8649, 0.8154], ["O", 0.3139, 0.6259, 0.362], ["O", 0.2141, 0.7539, 0.7197], ["Y", 0.4927, 0.5701, 0.3879], ["Ta", 0.2436, 0.6065, 0.2894], ["O", 0.7726, 0.7381, 0.798], ["Ta", 0.69, 0.6593, 0.6534], ["Ta", 0.6048, 0.0567, 0.781], ["O", 0.9173, 0.5963, 0.4546], ["O", 0.321, 0.8582, 0.5374], ["O", 0.1123, 0.3001, 0.8441], ["O", 0.5639, 0.9884, 0.582], ["Ta", 0.6471, 0.3996, 0.2327], ["Y", 0.4572, 0.0138, 0.4827], ["O", 0.8177, 0.8531, 0.5234], ["O", 0.4034, 0.3861, 0.513], ["O", 0.5168, 0.42, 0.7876], ["O", 0.1758, 0.6741, 0.4504], ["Ta", 0.3505, 0.4193, 0.2598], ["O", 0.995, 0.7978, 0.8732], ["O", 0.2331, 0.2076, 0.2688], ["O", 0.4624, 0.069, 0.3546], ["O", 0.8585, 0.767, 0.6945], ["Ta", 0.6814, 0.9265, 0.5632], ["O", 0.7444, 0.4392, 0.3794], ["Ta", 0.5172, 0.3128, 0.7353], ["O", 0.0088, 0.4825, 0.3745], ["Ta", 0.9755, 0.144, 0.8039], ["O", 0.8385, 0.065, 0.4474], ["O", 0.0463, 0.0464, 0.7713], ["O", 0.4707, 0.3961, 0.2154], ["O", 0.9822, 0.4242, 0.6188], ["O", 0.033, 0.7565, 0.3707], ["O", 0.1929, 0.4171, 0.3035], ["O", 0.2663, 0.5899, 0.8749], ["Ta", 0.0308, 0.7574, 0.6863], ["Ta", 0.9497, 0.2069, 0.492], ["Ta", 0.1711, 0.5337, 0.4127], ["O", 0.007, 0.9922, 0.3213], ["O", 0.8744, 0.6236, 0.631], ["O", 0.6972, 0.8153, 0.6152], ["Ta", 0.7706, 0.4114, 0.4575], ["O", 0.658, 0.4435, 0.6907], ["Ta", 0.1491, 0.4143, 0.6199], ["O", 0.4128, 0.7971, 0.6466], ["O", 0.5301, 0.7472, 0.8553], ["O", 0.4486, 0.3493, 0.3912], ["Ta", 0.0857, 0.7914, 0.4435], ["O", 0.0832, 0.022, 0.5963], ["H", 0.8144, 0.6704, 0.2189], ["H", 0.6219, 0.1417, 0.2217], ["H", 0.2584, 0.1114, 0.2592], ["H", 0.1468, 0.1567, 0.2886], ["H", 0.4323, 0.6944, 0.8695], ["H", 0.9484, 0.789, 0.9053], ["H", 0.1615, 0.8561, 0.7755], ["H", 0.5531, 0.846, 0.8564]]}, "definitions": "The barrier for holes is the channel's valence edge less the insulator's, and that for electrons is the insulator's conduction edge less the channel's. By our own rule, the glass's valence edge passes over one filled level for every 20 anions, which in oxides usually puts it 0.2 to 0.7 eV under the highest, and with nitrogen can put it further. Its conduction edge passes over up to as many empty levels that are spread over fewer than ten atoms.", "run_times": ["r²SCAN and HSE06 on the channel in our DFT code, 2 runs (3 to 12 atoms): 22 to 28 s each on 16 vCPUs (AMD EPYC, Intel Xeon).", "melt, quench and vibrations of the glass with PET-MAD, 6 runs (102 atoms): 2,096 to 2,597 s each on 4 vCPUs (AMD EPYC).", "r²SCAN relaxation of the glass in our DFT code, 6 runs (102 atoms): 348 to 755 s each on 16 vCPUs (AMD EPYC).", "levels of the glass in our DFT code, once with HSE06 and twice with dielectric-dependent PBE0, 6 runs (102 atoms): 241 to 563 s each on 16 vCPUs (AMD EPYC).", "melt and quench of the film with PET-MAD, 16 runs (121 atoms): 1,140 to 2,093 s each on 4 vCPUs (AMD EPYC, Intel Xeon).", "relaxation of the sheet on the film with PET-MAD and D3, 16 runs (157 atoms): 261 to 845 s each on 4 vCPUs (AMD EPYC, Intel Xeon).", "r²SCAN+rVV10 relaxation of the stack in our DFT code, 16 runs (157 atoms): 61 to 223 s each on 16 vCPUs (AMD EPYC, Intel Xeon)."]}